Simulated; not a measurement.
{"material": "amorphous SiO₂/largely crystalline HfO₂ with an oxide layer of 75% Ce and 25% Ac", "family": "dipole layers between amorphous silica and largely crystalline hafnia", "design": {"dopant": "Ac", "codopant": "Ce", "share": 75}, "added_cations_1e14_per_cm2": {"Ac": 1.81, "Ce": 5.44}, "method": "Learned potentials made this structure. NEP89 quenched the two films, and PET-MAD relaxed them, and then, with every mass set to 25 u, melted the middle of the stack at 5000 K, held it at 3200 K for 4.5 ps, cooled it to 1400 K in 9 ps and then to 100 K, and relaxed it. r²SCAN at 500 eV (PAW, Γ point, dipole correction) then relaxed it for up to 12 steps, towards 0.12 eV/Å. Atoms tagged 0 stayed where the potentials put them, and those tagged 2 moved as one body. The undoped stacks' and crystalline oxides' values were calculated beforehand in the DFT code, with the same PAW files. A threshold shift is the vacuum step of a blank, which is the same stack with a layer of HfO₂, less this stack's.", "check_against_measurements": "This method missed its check: for six elements, differences between mean shifts were 0.32 V off, where 0.25 was allowed and predicting no change gives 0.44. That supports a large change's direction, and not its size. The other quantities are unchecked. No measured shift was compared for Ac. No measured shift was compared for Ce.", "limits": "There is no silicon channel, gate metal or fixed charge, and the layer was put at the interface by hand. The potentials have no explicit long-range electrostatics. PET-MAD's energies favour large dipoles more than r²SCAN's do, so it probably exaggerates differences between layers. The slab's free faces can set its gap. The melt's height is fixed by an assumed volume for each oxide, which the added thickness mostly repeats.", "note": "This is one small glass. Its step scatters from glass to glass by 0.6 to 1.2 V, depending on the layer, so only the mean of many is a prediction. A state's shares are as the DFT code divides it among the atoms, and another division would give other shares.", "zero_of_the_shifts": "The blank only adds HfO₂ to HfO₂, which should shift nothing, yet its vacuum step lies 0.26 ± 0.05 V from that of the stack with no layer, for an unknown cause. So the zero of these shifts is unsure by about that much, and those from the blank were mostly more negative than the measured ones.", "threshold_shift_of_all_cells_V": {"mean": -0.595, "standard_error": 0.069, "cells": 121, "mean_from_the_stack_with_no_layer": -0.328}, "r2SCAN": {"vacuum_step_hafnia_less_silica_eV": -1.368, "slab_gap_eV": 1.774, "highest_filled_state_shares": {"Si": 0.0, "O": 0.95, "Hf": 0.05, "Ce": 0.0, "Ac": 0.0}, "lowest_empty_state_shares": {"Si": 0.0, "O": 0.03, "Hf": 0.0, "Ce": 0.97, "Ac": 0.0}, "threshold_shift_V": -1.034, "largest_force_left_eV_per_angstrom": 0.115, "dopants": {"Ac": {"effective_coordination_number": 6.22, "oxygen_bond_angstrom": 2.567, "share_of_its_oxygens_on_Si": 0.23, "share_of_its_oxygens_on_Hf": 0.62}, "Ce": {"effective_coordination_number": 4.67, "oxygen_bond_angstrom": 2.211, "share_of_its_oxygens_on_Si": 0.45, "share_of_its_oxygens_on_Hf": 0.36}}, "Si_O_Si_bridges": 42, "oxygens_on_one_Si": 12, "O_O_bonds": 0}, "structure_from_the_learned_potentials": {"cell_angstrom": [10.5, 10.5, 30.0], "elements": "Si O O O O O Si Si Si O O Si O O O O Si O Si O O Si Si O O O Si O O Si O O Si Si O Si O Si O O Si Si Si O O O O O Si O O O O O O O O O Si O O O Si O Si O Si O O O Si O Hf Hf Hf O O O O O O O O O O O O Hf Hf Hf O O Hf Hf Hf O Hf Hf O Hf Hf O O O O O Hf O O O Hf Hf O Hf O O O Hf O Hf O O O O O O O O Hf O O O O O O Hf Hf Hf O Hf O O O O Ce O Ce O O Ce O O O Ce O O O O O O Ce Ac O Ac O O Ce", "tags": "11100010111010010101100000010100011110001100100101010010101101101001010122221122211221111112112221212121112211112111221221111222221221212221112211111111111111111111111", "positions_angstrom": [[8.372, 3.929, 11.037], [8.893, 5.109, 10.046], [4.161, 9.126, 12.06], [1.648, 9.165, 5.801], [3.771, 7.743, 5.423], [7.476, 1.032, 6.064], [1.764, 3.758, 15.412], [8.667, 5.42, 8.478], [5.507, 6.634, 13.701], [9.219, 2.602, 10.681], [6.127, 5.833, 17.011], [5.131, 8.196, 6.21], [6.888, 6.036, 14.338], [7.151, 5.95, 8.358], [3.136, 3.356, 7.367], [5.758, 7.104, 12.152], [9.757, 3.975, 6.455], [8.693, 4.314, 12.565], [4.71, 3.02, 7.339], [6.808, 3.536, 10.804], [4.262, 3.396, 11.229], [0.182, 9.459, 6.417], [2.316, 7.725, 6.12], [6.136, 0.165, 8.087], [9.752, 8.157, 6.08], [8.655, 4.036, 7.644], [6.038, 0.501, 6.527], [5.54, 1.101, 10.633], [9.465, 2.635, 5.65], [2.63, 3.341, 11.152], [4.958, 1.707, 6.401], [1.26, 6.576, 5.7], [10.224, 6.617, 6.265], [2.918, 8.155, 11.547], [2.182, 4.463, 12.233], [5.469, 2.72, 10.43], [5.898, 10.338, 16.925], [5.891, 5.716, 7.369], [1.317, 1.88, 8.668], [0.708, 3.971, 7.172], [6.395, 0.048, 9.701], [2.891, 5.49, 13.245], [0.189, 0.71, 8.827], [9.818, 6.382, 7.836], [6.8, 9.401, 12.794], [0.458, 9.828, 7.993], [9.933, 0.17, 5.702], [2.227, 1.883, 11.7], [9.016, 1.282, 6.418], [7.9, 0.341, 10.188], [6.062, 6.858, 6.195], [10.41, 0.335, 10.357], [9.345, 1.273, 8.038], [4.539, 5.926, 8.26], [3.399, 7.578, 10.096], [2.402, 7.455, 7.73], [6.038, 9.052, 10.242], [9.585, 5.311, 5.527], [9.095, 1.038, 11.037], [2.08, 3.977, 9.726], [4.741, 8.423, 7.781], [1.65, 9.107, 11.74], [7.209, 6.342, 15.942], [5.104, 2.772, 8.883], [5.756, 8.698, 11.802], [5.697, 9.625, 5.704], [1.774, 3.389, 8.237], [8.594, 5.473, 16.016], [5.662, 4.224, 6.769], [4.454, 5.389, 13.626], [3.788, 7.325, 8.537], [2.658, 6.956, 12.621], [4.429, 4.557, 24.137], [7.929, 9.81, 24.155], [6.179, 1.893, 23.04], [7.929, 0.778, 22.763], [2.681, 7.9, 20.824], [2.054, 5.17, 14.61], [6.181, 8.515, 24.524], [4.43, 3.304, 22.552], [7.933, 8.559, 22.57], [9.178, 0.719, 12.6], [4.088, 9.944, 18.926], [6.177, 5.704, 24.57], [6.176, 0.458, 24.576], [4.756, 0.569, 14.123], [8.526, 2.369, 16.068], [2.349, 5.429, 18.155], [4.55, 8.61, 20.376], [6.241, 6.006, 19.043], [4.093, 4.866, 19.105], [4.429, 0.777, 22.755], [9.348, 3.863, 17.154], [4.579, 3.272, 20.308], [4.429, 9.811, 24.152], [0.929, 0.778, 22.756], [0.929, 4.558, 24.142], [9.79, 6.04, 19.419], [4.432, 8.556, 22.568], [6.225, 0.604, 18.777], [7.928, 4.557, 24.14], [8.202, 4.618, 18.674], [2.679, 0.461, 24.573], [0.122, 3.748, 15.431], [6.207, 2.074, 20.923], [0.119, 2.746, 18.582], [2.681, 7.147, 23.049], [9.676, 3.265, 24.515], [8.775, 10.025, 14.944], [6.208, 7.32, 20.89], [7.915, 3.315, 20.406], [0.847, 8.816, 20.446], [9.682, 8.517, 24.526], [7.967, 8.687, 20.372], [10.376, 7.551, 14.618], [10.436, 0.467, 17.081], [7.93, 6.032, 22.757], [9.678, 1.896, 23.044], [8.187, 9.872, 18.585], [9.681, 7.148, 23.05], [2.681, 5.706, 24.57], [9.67, 2.032, 20.888], [9.704, 7.387, 20.993], [6.27, 4.545, 20.43], [2.65, 2.528, 20.695], [2.68, 3.265, 24.508], [0.925, 3.305, 22.558], [9.68, 0.46, 24.577], [2.679, 1.894, 23.038], [7.929, 3.305, 22.555], [9.559, 4.574, 20.8], [9.679, 5.705, 24.57], [0.931, 6.03, 22.756], [6.265, 9.857, 20.378], [0.93, 8.556, 22.568], [9.671, 0.765, 19.078], [0.929, 9.812, 24.151], [6.18, 7.148, 23.048], [6.178, 3.263, 24.509], [0.761, 3.389, 20.484], [0.381, 7.782, 18.824], [1.363, 5.213, 19.916], [4.431, 6.03, 22.751], [2.679, 8.518, 24.522], [10.171, 9.022, 12.867], [9.471, 7.153, 12.284], [2.911, 0.578, 13.357], [2.114, 2.287, 14.84], [0.92, 10.351, 14.116], [9.629, 5.728, 13.84], [9.567, 9.903, 20.671], [2.632, 7.03, 17.115], [7.879, 1.915, 18.885], [9.967, 1.358, 14.971], [8.024, 7.132, 18.994], [1.17, 0.051, 19.462], [0.191, 5.378, 17.68], [7.52, 7.924, 16.065], [4.89, 7.474, 18.76], [2.861, 9.901, 16.278], [4.132, 8.478, 16.87], [2.554, 1.17, 17.811], [2.421, 3.844, 16.896], [9.814, 8.57, 16.747], [5.07, 7.871, 14.673], [4.793, 2.075, 18.703], [6.571, 9.906, 14.896]]}, "structure_after_r2SCAN": {"cell_angstrom": [10.5, 10.5, 30.0], "elements": "Si O O O O O Si Si Si O O Si O O O O Si O Si O O Si Si O O O Si O O Si O O Si Si O Si O Si O O Si Si Si O O O O O Si O O O O O O O O O Si O O O Si O Si O Si O O O Si O Hf Hf Hf O O O O O O O O O O O O Hf Hf Hf O O Hf Hf Hf O Hf Hf O Hf Hf O O O O O Hf O O O Hf Hf O Hf O O O Hf O Hf O O O O O O O O Hf O O O O O O Hf Hf Hf O Hf O O O O Ce O Ce O O Ce O O O Ce O O O O O O Ce Ac O Ac O O Ce", "tags": "11100010111010010101100000010100011110001100100101010010101101101001010122221122211221111112112221212121112211112111221221111222221221212221112211111111111111111111111", "positions_angstrom": [[8.374, 3.977, 11.028], [8.888, 5.166, 10.053], [4.056, 9.288, 11.996], [1.648, 9.165, 5.801], [3.771, 7.743, 5.423], [7.476, 1.032, 6.064], [1.635, 3.977, 15.341], [8.667, 5.42, 8.478], [5.376, 6.808, 13.661], [9.233, 2.682, 10.583], [6.032, 6.09, 16.881], [5.131, 8.196, 6.21], [6.783, 6.229, 14.238], [7.151, 5.95, 8.358], [3.136, 3.356, 7.367], [5.591, 7.219, 12.098], [9.757, 3.975, 6.455], [8.731, 4.325, 12.559], [4.71, 3.02, 7.339], [6.814, 3.564, 10.815], [4.268, 3.476, 11.215], [0.182, 9.459, 6.417], [2.316, 7.725, 6.12], [6.136, 0.165, 8.087], [9.752, 8.157, 6.08], [8.655, 4.036, 7.644], [6.038, 0.501, 6.527], [5.518, 1.147, 10.646], [9.465, 2.635, 5.65], [2.638, 3.435, 11.155], [4.958, 1.707, 6.401], [1.26, 6.576, 5.7], [10.224, 6.617, 6.265], [2.841, 8.286, 11.462], [2.195, 4.644, 12.137], [5.465, 2.765, 10.432], [5.821, 10.563, 16.784], [5.891, 5.716, 7.369], [1.317, 1.88, 8.668], [0.708, 3.971, 7.172], [6.356, 0.1, 9.692], [2.787, 5.679, 13.195], [0.189, 0.71, 8.827], [9.818, 6.382, 7.836], [6.728, 9.49, 12.708], [0.458, 9.828, 7.993], [9.933, 0.17, 5.702], [2.214, 2.022, 11.787], [9.016, 1.282, 6.418], [7.866, 0.407, 10.141], [6.062, 6.858, 6.195], [10.357, 0.378, 10.36], [9.345, 1.273, 8.038], [4.539, 5.926, 8.26], [3.396, 7.614, 10.085], [2.402, 7.455, 7.73], [5.974, 9.106, 10.199], [9.585, 5.311, 5.527], [9.04, 1.138, 10.969], [2.075, 4.002, 9.709], [4.741, 8.423, 7.781], [1.516, 9.157, 11.525], [7.13, 6.566, 15.823], [5.104, 2.772, 8.883], [5.639, 8.809, 11.753], [5.697, 9.625, 5.704], [1.774, 3.389, 8.237], [8.516, 5.7, 15.886], [5.662, 4.224, 6.769], [4.318, 5.568, 13.683], [3.788, 7.325, 8.537], [2.57, 7.153, 12.607], [4.29, 4.861, 23.963], [7.79, 10.113, 23.982], [6.039, 2.196, 22.867], [7.79, 1.081, 22.589], [2.553, 8.185, 20.661], [1.838, 5.364, 14.482], [6.041, 8.819, 24.351], [4.291, 3.608, 22.379], [7.793, 8.862, 22.396], [9.059, 0.872, 12.541], [3.912, 10.186, 18.7], [6.037, 6.008, 24.396], [6.036, 0.762, 24.403], [4.856, 0.812, 14.001], [8.396, 2.592, 15.887], [2.186, 5.773, 18.009], [4.408, 8.903, 20.188], [6.102, 6.294, 18.904], [3.927, 5.16, 18.958], [4.29, 1.08, 22.581], [9.202, 4.059, 17.044], [4.437, 3.561, 20.127], [4.289, 10.115, 23.978], [0.789, 1.082, 22.582], [0.789, 4.862, 23.969], [9.648, 6.294, 19.276], [4.292, 8.86, 22.395], [6.133, 0.907, 18.593], [7.788, 4.86, 23.967], [8.077, 4.884, 18.536], [2.539, 0.765, 24.399], [0.004, 3.913, 15.355], [6.081, 2.361, 20.742], [0.004, 3.0, 18.418], [2.541, 7.451, 22.876], [9.536, 3.569, 24.342], [8.737, 10.21, 14.807], [6.062, 7.618, 20.708], [7.777, 3.594, 20.244], [0.717, 9.088, 20.29], [9.542, 8.821, 24.352], [7.839, 8.976, 20.198], [10.349, 7.749, 14.432], [10.349, 0.728, 16.897], [7.79, 6.336, 22.583], [9.539, 2.199, 22.871], [8.097, 10.144, 18.42], [9.541, 7.452, 22.877], [2.541, 6.009, 24.396], [9.533, 2.312, 20.712], [9.558, 7.679, 20.818], [6.128, 4.828, 20.263], [2.518, 2.801, 20.509], [2.541, 3.569, 24.334], [0.785, 3.609, 22.385], [9.541, 0.764, 24.403], [2.54, 2.198, 22.865], [7.789, 3.609, 22.382], [9.426, 4.843, 20.657], [9.539, 6.009, 24.397], [0.791, 6.334, 22.583], [6.124, 10.144, 20.167], [0.79, 8.859, 22.395], [9.563, 1.023, 18.921], [0.79, 10.116, 23.978], [6.04, 7.451, 22.875], [6.038, 3.567, 24.336], [0.634, 3.662, 20.321], [0.316, 7.996, 18.693], [1.216, 5.482, 19.767], [4.291, 6.334, 22.578], [2.54, 8.821, 24.349], [10.119, 9.194, 12.699], [9.318, 7.301, 12.198], [2.899, 0.725, 13.503], [2.057, 2.511, 14.812], [0.834, 10.551, 13.934], [9.546, 5.924, 13.732], [9.436, 10.187, 20.521], [2.475, 7.362, 16.917], [7.773, 2.209, 18.69], [9.858, 1.581, 14.821], [7.895, 7.413, 18.828], [1.032, 0.302, 19.289], [0.048, 5.629, 17.527], [7.457, 8.145, 15.913], [4.717, 7.737, 18.59], [2.902, 10.29, 15.895], [4.025, 8.765, 16.714], [2.442, 1.474, 17.651], [2.305, 4.152, 16.805], [9.783, 8.757, 16.602], [4.968, 8.087, 14.589], [4.68, 2.355, 18.532], [6.562, 10.104, 14.765]]}, "run_times": ["melt and quench of 2 cells with the learned potential PET-MAD, 64 runs (167 atoms): 2,176 to 5,663 s each on 4 vCPUs (AMD EPYC, Intel Xeon).", "r²SCAN relaxation, 126 runs (167 atoms): 623 to 8,731 s each on 16 vCPUs (AMD EPYC, Intel Xeon).", "HSE06 single point, 4 runs (167 atoms): 1,169 to 1,828 s each on 16 vCPUs (AMD EPYC, Intel Xeon).", "r²SCAN relaxation, with no result as it passed its time limit: 21,604 s on 16 vCPUs (Intel Xeon)."]}